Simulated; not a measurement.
{"formula": "BaWO4", "space_group": "I4_1/a", "property": "each d shell's own U and V, and the gap and moments with them", "method": {"name": "linear response for U and V, starting from the crystal as relaxed in r²SCAN", "program": "dft", "settings": {"element": "W"}, "run_in": "PBEsol+U+V", "as_run": ["The DFT code calculated U and V by linear response in PBEsol, without spin and with no atom moved, and repeated that until they were self-consistent."], "by_quantity": ["band gap: PBEsol with its own U and V"], "in_general": "U, the repulsion within a d shell, and V, that with the ligands' p shells, come from their occupations' response to shifted levels, self-consistently in PBEsol, on the ground state's structure and magnetic order. A U belongs to its functional and orbitals, here the 2+ ions'. Gaps missed measured ones by 0.7 eV on average. A 3d oxide's valence top can be falsely O p, as in LiCoO₂. The DFT code calculates the states, their responses and each U and V. Our own scripts take means, gaps and orbitals' shares from its outputs, and the middle of any V that it gives only as a range.", "caveats": ["U and V are calculated, but the orbitals on which they act were chosen here partly for giving gaps nearer to some measured ones, perhaps including this crystal's."]}, "notes": ["The DFT code calculated U and V by linear response in PBEsol, without spin and with no atom moved, and repeated that until they were self-consistent."], "structure": {"origin_choice": 2, "cell": {"a": 5.644, "c": 12.687}, "sites": [["Ba", "4a", 0, 0.25, 0.125], ["W", "4b", 0, 0.25, 0.625], ["O", "16f", 0.125, 0.0196, 0.7036]], "relaxed_in": "r²SCAN", "starting_structure": "a calculated one from the Materials Project"}, "values": {"mean_U_by_linear_response_in_eV": 2.74, "mean_V_to_the_ligands_by_linear_response_in_eV": 1.14, "band_gap_by_PBEsol+U+V_in_eV": 5.26, "largest_moment_of_an_atom_by_PBEsol+U+V_in_μB": 0, "d_share_of_the_valence-band_top_by_PBEsol+U+V_in_%": 0}, "notes_on_the_results": {"notes": ["U: W 2.74 eV. V: W–O 1.14 eV at 1.78 Å.", "Raising the d levels of one W atom drives electrons out of its shell at 0.407 per eV with the potential held, and at 0.171 once the other electrons have responded. U is roughly the difference of those two rates' reciprocals.", "Occupations of the natural d orbitals, out of 1: W, 3.74 electrons, 0.37 × 5 of each spin.", "Band gap: U and V give 5.26 eV, the same U alone gives 4.83 eV, and plain PBEsol gives 4.76 eV.", "Within 0.3 eV of the k-mesh's band edges, the valence band is 97% O p, and the conduction band 36% W d, 14% O p and 50% other orbitals. Here d is counted on the 2+ ions' orbitals, and the other orbitals are all the rest, such as s bands and the other cations' empty shells."]}, "run_times": {"this_calculation": ["PBEsol+U+V self-consistent Hubbard parameters by DFPT with ground states and bands (12 atoms, 2×2×2 k-mesh, 9-point q-mesh): 2.3 min on 16 vCPUs (Intel Xeon)."]}}